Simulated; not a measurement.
{"formula": "Y2MgCrO6", "space_group": "P-1", "property": "band gap", "method": {"name": "HSE06, without phonons or spin–orbit coupling", "program": "dft", "known_error": "In our tests on 44 magnetic insulators of 3d metals, HSE06 missed the measured gap, mostly an edge of absorption, by 0.7 eV on average, and was usually too wide."}, "notes": ["Whether the gap is direct is judged in the zone of the magnetic cell, which is twice as large as the crystal's primitive cell and folds its bands.", "Excitations within a partly filled d shell can absorb light far below this gap.", "The remaining notes are on the crystal's structure and ground state.", "r²SCAN+U can choose the wrong magnetic order, or give one to a crystal that really has none."], "caution": "The crystal's structure or ground state is in some doubt; see the notes after the results.", "structure": {"cell": {"a": 5.314, "b": 5.381, "c": 5.362, "alpha": 91.33, "beta": 119.1, "gamma": 119.15}, "sites": [["Y", "2i", 0.4977, 0.7252, 0.2472], ["Mg", "1a", 0, 0, 0], ["Cr", "1g", 0, 0.5, 0.5], ["O", "2i", 0.1204, 0.3187, 0.8103], ["O", "2i", 0.1299, 0.3216, 0.3238], ["O", "2i", 0.4727, 0.8461, 0.7417]], "relaxed_in": "r²SCAN+U (U = 1 eV on Cr)", "starting_structure": "a calculated one from the Alexandria database"}, "values": {"band_gap_eV": 2.6, "gap_type": "indirect", "least_direct_gap_eV": 2.64, "sizes_of_the_largest_moments_within_atomic_spheres_μB": {"Cr": 1.67}}, "ground_state": {"method": "r²SCAN+U", "program": "dft", "energy_above_hull_meV_per_atom": 54, "band_gap_eV": 0.91, "magnetic_order": "antiferromagnetic", "kind_of_order_is_decided_in_this_method": false}, "notes_on_the_results": {"notes": ["The remaining notes are on the crystal's structure and ground state.", "Another structure of this formula, one from our own calculations in space group P2_1/c, lies 51 meV per atom below the crystal.", "The magnetic order is undecided, since the lowest states are too close to rank with confidence.", "The gap depends on the order: in r²SCAN+U and on the same k-points, another state, with a net moment of 2.0 μB per formula unit, has a gap that is 0.29 eV narrower."]}, "run_times": {"this_property": ["HSE06 single point (20 atoms, 32 k-points, spin-polarised): 40 s on 16 vCPUs (AMD EPYC)."]}}